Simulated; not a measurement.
{"formula": "CCl4", "space_group": "P2_1/c", "property": "spin–orbit splittings at the band edges", "method": {"name": "r²SCAN with spin–orbit coupling", "program": "dft", "known_error": "In our tests on 11 semiconductors with no atom heavier than tellurium, r²SCAN's split-off energies were typically 5% under the measured ones (in Carrier and Wei, arXiv:cond-mat/0403409), while its gaps are usually too narrow, and its spin splittings have had only one test against measurement (Sakano et al., arXiv:1205.3005)."}, "notes": ["The bands, and so the gap, were made self-consistent with spin–orbit coupling, with no atom moved.", "The crystal has an inversion, which with time reversal keeps every level twofold, so no band's spins are split.", "Coordinates of k are in the reciprocal axes of the conventional cell.", "The remaining notes are on the crystal's structure and ground state.", "In a crystal of molecules, the gap in r²SCAN+rVV10 was typically 35 to 45% narrower than by G₀W₀ in our tests."], "values": {"r²SCAN_gap_without_the_coupling_eV": 4.62, "r²SCAN_gap_with_the_coupling_eV": 4.62, "valence_top_at": "zone-boundary point k = (0.5, 0, 0)", "conduction_bottom_at": "near k = (0, 0.33, 0)", "valence_spin_splitting_meV": 0, "valence_spin_splitting_coefficient_α_eV_Å": 0, "conduction_spin_splitting_meV": 0, "conduction_spin_splitting_coefficient_α_eV_Å": 0}, "structure": {"cell": {"a": 9.157, "b": 5.819, "c": 9.297, "beta": 104.15}, "sites": [["C", "4e", 0.2491, 0.0664, 0.1559], ["Cl", "4e", 0.0946, 0.5733, 0.7021], ["Cl", "4e", 0.2014, 0.1423, 0.6111], ["Cl", "4e", 0.2917, 0.5722, 0.5016], ["Cl", "4e", 0.4083, 0.0535, 0.309]], "relaxed_in": "r²SCAN+rVV10", "starting_structure": "a calculated one from the Materials Cloud three-dimensional crystals database, as copied in the data set Massive Atomic Diversity"}, "ground_state": {"method": "r²SCAN+rVV10", "program": "dft", "energy_above_hull_meV_per_atom": 0, "magnetic_order": "none"}, "notes_on_the_results": {"notes": ["Without the coupling, neither edge is a threefold level that lies clear of the other bands, so no split-off energy is given."]}, "run_times": {"this_property": ["r²SCAN single point (20 atoms, 24 k-points): 12 s on 4 vCPUs (AMD EPYC).", "r²SCAN single point (20 atoms, 80 k-points): 7 s on 16 vCPUs (AMD EPYC).", "r²SCAN single point with band energies, 2 runs (20 atoms, 24 k-points): 7 s (bands at 30 k-points) and 9 s (bands at 74 k-points) on 16 vCPUs (AMD EPYC).", "r²SCAN+SOC single point with band energies (20 atoms, 24 k-points, with a search for the band edges over many further k-points): 15 s on 16 vCPUs (AMD EPYC).", "Together these used 11 vCPU-minutes."]}}